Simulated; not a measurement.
{"formula": "CaPd8Zn4", "space_group": "I4/mmm", "property": "orbital make-up of the electronic states", "method": {"name": "r²SCAN, with Löwdin's projections of the states", "program": "our DFT code", "known_error": "In our tests on 61 crystals, our DFT code and VASP agreed within 0.05 eV on a centre and 1 point on a share nine times in ten, but another choice of orbitals often changes a share by 10 to 60% of itself, and typically moves a centre by 0.1 eV, or by 0.3 for an early metal's d and 0.7 for a metal's p."}, "notes": ["Our DFT code projects the states on free atoms' orbitals, made orthogonal by Löwdin's method, and our own script averages over energy, so counts and shares are approximate.", "A shell's centre is the mean energy of the middle 80% of its filled states, over all its element's atoms, and its marks are the means around their 10% and 90% points. Its count includes its share of the bonds, so a formally empty shell has one too.", "In our tests against measurement (in arXiv:1505.05245 and arXiv:2007.11150), r²SCAN put the d states of Zn and Cd 1.6 to 3.2 eV too high.", "Energies are from the Fermi level, and states are counted down to −12 eV, or −17 for Zn 3d. A shell may have gaps between its marks, so its centre is a mean and needn't be a level. Weight in a distant band can pull a mark far out, and the centre too.", "Densities of states are of both spins, and are converged to about 5%, except beside narrow peaks and in dips. Those at the Fermi level are averaged over about 0.1 eV, so beside a steep edge they take in its tail.", "The empty d shell of Ca is projected on for the shares, and not for the counts.", "The d shell of Ca is wide enough to take in part of the neighbours' states, so its weight at the Fermi level can be too high."], "caution": "Some of these results are doubtful; see the notes after them.", "values": {"filled_shells": {"Pd 4d": {"electrons_per_atom": 9.5, "centre_eV": -2.66, "lower_mark_eV": -4.4, "upper_mark_eV": -1.1}, "Zn 3d": {"electrons_per_atom": 10.0, "centre_eV": -7.26, "lower_mark_eV": -7.7, "upper_mark_eV": -6.5}}, "states_at_the_fermi_level_per_eV_per_atom": 0.31, "mean_states_per_eV_per_atom_in_ranges_from_the_fermi_level": {"−1.5 to 0 eV": 0.96, "−0.3 to 0 eV": 0.31, "0 to 0.3 eV": 0.35, "0 to 1.5 eV": 0.3}, "shares_at_the_fermi_level_percent": {"Pd 4d": 46, "Ca 3d": 5, "Zn 3d": 1, "the rest": 48}, "states_at_the_fermi_level_per_eV_per_atom_of_its_element": {"Ca 3d": 0.21, "Pd 4d": 0.23, "Zn 3d": 0.007}}, "structure": {"cell": {"a": 8.762, "c": 5.25}, "sites": [["Ca", "2a", 0, 0, 0], ["Pd", "8i", 0.343, 0, 0], ["Pd", "8j", 0.2771, 0.5, 0], ["Zn", "8f", 0.25, 0.25, 0.25]], "relaxed_in": "r²SCAN", "starting_structure": "a calculated one from the Alexandria database"}, "ground_state": {"method": "r²SCAN", "program": "our DFT code", "energy_above_hull_meV_per_atom": 42, "magnetic_order": "none"}, "notes_on_the_results": {"notes": ["Within 1.5 eV of the Fermi level the density of states, per eV and atom and averaged over about 0.1 eV, is highest (2.40) at the lower end of that range. Within 1.5 eV of the Fermi level it is lowest (0.24) at +0.80 eV.", "The rest of the states lies in shells that aren't named, such as most elements' outer s, or in no orbital, as between the atoms. At the Fermi level it is so large that the named shells are a poor description. Most metals' empty p shells aren't projected on, so their neighbours' counts and shares take in part of that weight."]}, "run_times": {"this_property": ["Our DFT code, r²SCAN single point with density of states, 2 runs (13 atoms, 8×8×8 k-mesh, 15×15×15 k-mesh for the density of states): 29 to 39 s each on 16 vCPUs (AMD EPYC).", "Of these, the runs added for the analysis of the shells (methods run: r²SCAN) used 7.7 vCPU-minutes.", "Of these, the runs added for the analysis of the Fermi level (methods run: r²SCAN) used 10 vCPU-minutes.", "A calculation may also rest on runs that weren't added for it."]}}